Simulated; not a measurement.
{"formula": "CuZnP2O7", "space_group": "P-1", "property": "refractive index and optical absorption", "method": {"name": "r²SCAN by independent particles, moved to HSE06's gap, without excitons, local fields, phonons or spin–orbit coupling", "program": "dft", "known_error": "We have no test on magnets, and in our tests on 54 other crystals with direct gaps over 1.2 eV, it missed the refractive index measured below the gap by 3% on average."}, "notes": ["The onsets share the error of HSE06's gap. In our tests on nine magnetic oxides of copper, HSE06's gap was always wider than the measured one, by 1.4 eV on average.", "The remaining notes are on the crystal's structure and ground state.", "r²SCAN can choose the wrong magnetic order, or give one to a crystal that really has none."], "caution": "Some of these results are doubtful; see the notes after them.", "values": {"refractive_index_at_long_wavelengths": 1.69, "electronic_permittivity": 2.84, "refractive_index_at_589_nm": 1.71, "refractive_index_at_589_nm_by_polarisation": {"nearly perpendicular to the ab plane": 1.64, "at 8° from a": 1.74, "at 3° from b": 1.74}, "birefringence_at_long_wavelengths": 0.093, "birefringence_at_589_nm": 0.106, "abbe_number": 48, "onset_of_direct_absorption_at_1_per_μm_eV": 4.43, "onset_above_band_gap_eV": 0.03, "onset_of_direct_absorption_at_10_per_μm_eV": 4.63, "direct_absorption_at_589_nm_per_μm": 0, "efficiency_of_an_ideal_solar_cell_0.5_μm_thick_by_direct_absorption_percent": 0.0}, "structure": {"cell": {"a": 6.279, "b": 6.08, "c": 7.113, "alpha": 75.96, "beta": 69.68, "gamma": 80.83}, "sites": [["Cu", "2i", 0.0939, 0.1617, 0.2763], ["Zn", "2i", 0.285, 0.4403, 0.6985], ["P", "2i", 0.2105, 0.6582, 0.2645], ["P", "2i", 0.3612, 0.8998, 0.826], ["O", "2i", 0.0663, 0.4889, 0.2446], ["O", "2i", 0.0514, 0.8472, 0.3549], ["O", "2i", 0.215, 0.7648, 0.7656], ["O", "2i", 0.248, 0.1311, 0.8658], ["O", "2i", 0.3943, 0.1027, 0.3093], ["O", "2i", 0.3699, 0.5439, 0.3862], ["O", "2i", 0.3775, 0.7501, 0.0443]], "relaxed_in": "r²SCAN", "starting_structure": "a calculated one from the Materials Project"}, "ground_state": {"method": "r²SCAN", "program": "dft", "energy_above_hull_meV_per_atom": 10, "magnetic_order": "antiferromagnetic"}, "notes_on_the_results": {"notes": ["Every transition is moved up by 2.54 eV, which makes the least direct gap 4.43 eV, as in HSE06. The band gap in HSE06 is 4.40 eV, and without phonons nothing is absorbed between the two.", "The transition across r²SCAN's least direct gap is weak: its Kane energy 2|p|²/m is 0.03 eV, as a mean over polarisations. No transition at that point up to 3.0 eV higher has a mean Kane energy of 1 eV.", "The polarisations' onsets lie close together: their spread, from where one reaches 1 per μm to where all do, is 0.07 eV.", "Up to 11 eV, the mean ε₂, smoothed by 0.1 eV, has peaks of 1.1 at 4.7 eV, 0.81 at 5.7 eV and 0.63 at 6.8 eV.", "The shift exceeds the gap that it corrects, so the strength of the absorption near the edge is uncertain. Where that absorption is strong, the index is uncertain too, even at long wavelengths. In a magnet one shift for all transitions is crude, and those within an ion's own shell, which colour many such crystals, are missing. Local fields, which are strong in a molecule or a molecular ion, would lower the index most along its bonds, and can halve the birefringence.", "The remaining notes are on the crystal's structure and ground state.", "The crystal's relaxation moved far from the starting structure.", "The crystal lies 10 meV per atom above another structure of this formula, one from the Materials Project in space group P-1 too but with its atoms arranged differently.", "Without a U, the gap in r²SCAN of a compound with moments on an open d shell can be several times too narrow."]}, "run_times": {"this_property": ["HSE06 single point with band energies (44 atoms, 18 k-points, bands at 7 k-points, spin-polarised): 3.0 min on 32 vCPUs (AMD EPYC).", "r²SCAN single point with independent-particle optics (44 atoms, 84 k-points, 42-point k-mesh for the optics, 280 bands, k·p interpolation between the k-points, spin-polarised): 89 s on 16 vCPUs (AMD EPYC).", "r²SCAN single point with independent-particle optics (44 atoms, 84 k-points, 1 k-point for the optics, 59 empty bands, spin-polarised): 86 s on 16 vCPUs (AMD EPYC).", "Together these used 2.4 vCPU-hours."]}}